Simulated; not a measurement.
{"formula": "K2NaTlF6", "space_group": "Fm-3m", "property": "surface energy and band edges", "of": {"face": "(2 1 0)", "termination": "half a plane of K2F2, with NaTlF4 at 0.97 Å beneath it as cut"}, "method": {"name": "r²SCAN on a slab", "program": "dft"}, "notes": ["The cut leaves half of one plane on each side, and a face that ends in a whole plane can have very different values.", "The cut breaks 23.7 K–F (3.07 Å), 4.7 Na–F (2.20 Å) and 2.4 Tl–F (2.15 Å) bonds per nm², for the two new faces together.", "The slab is bare and stoichiometric. A learned potential (PET-OMat) chose its cut and starting positions, from which r²SCAN relaxed it, with its middle held.", "The values leave out spin–orbit coupling.", "The remaining notes are on the crystal's structure and ground state.", "A real form can lie above another if it is made at high pressure or temperature. DFT can also misrank two forms, as r²SCAN puts rutile above anatase, and hcp Co above bcc.", "The gap of a halide in r²SCAN is typically 25 to 35% too narrow, by our tests."], "caution": "Some of these results are doubtful; see the notes after them.", "values": {"surface_energy_J_per_m2": null, "ionisation_energy_eV": null, "electron_affinity_eV": null}, "structure": {"cell": {"a": 8.694}, "sites": [["K", "8c", 0.25, 0.25, 0.25], ["Na", "4a", 0, 0, 0], ["Tl", "4b", 0.5, 0.5, 0.5], ["F", "24e", 0.2525, 0, 0]], "relaxed_in": "r²SCAN", "starting_structure": "a calculated one from the Materials Project", "slab": {"atoms": 90, "thickness_A": 17.5, "surface_cell": {"a": 8.69, "b": 10.65, "gamma": 114.1}}}, "ground_state": {"method": "r²SCAN", "program": "dft", "energy_above_hull_meV_per_atom": 21, "magnetic_order": "none"}, "notes_on_the_results": {"notes": ["More than 3.5 Å below the face, neighbouring atoms move 0.5 Å against each other as the slab relaxes, so it may no longer be a piece of this crystal. So its figures are unreliable, and none is given as a value.", "The remaining notes are on the crystal's structure and ground state.", "Another structure of this formula, one from Alexandria in space group P2_1/c, lies 21 meV per atom below the crystal."], "on_the_method": {"known_error": "None applies, since it gives no value."}}, "run_times": {"this_property": ["The learned potential PET-OMat, first guess at the structure, which DFT may not use (10 atoms): 9 s on 4 vCPUs (AMD EPYC).", "The learned potential PET-OMat, screening and relaxations of candidate slabs, 4 runs (at most 128 atoms): from 2.2 min (1 face) to 7.6 min (8 faces) on 16 vCPUs (AMD EPYC), summing to 17 min.", "r²SCAN single point, 7 runs (cell with vacuum): from 15 s (50 atoms, 16 k-points) to 2.1 min (90 atoms, 9 k-points) on 16 vCPUs, summing to 5.6 min.", "r²SCAN single point, 6 runs: from 6 s (10 atoms, 96 k-points) to 24 s (30 atoms, 16 k-points, cell with vacuum) on 4 vCPUs (AMD EPYC), summing to 76 s.", "r²SCAN relaxation in a fixed cell, 7 runs (cell with vacuum): from 15 s (30 atoms, 9 k-points, 5 steps) to 2.2 min (90 atoms, 4 k-points, 11 steps) on 16 vCPUs (Intel Xeon), summing to 6.0 min.", "r²SCAN single point with band energies, 3 runs (cell with vacuum): from 39 s (50 atoms, 16 k-points, bands at 16 k-points) to 2.1 min (90 atoms, 9 k-points, bands at 15 k-points) on 16 vCPUs (Intel Xeon), summing to 4.0 min.", "r²SCAN single point with band energies, 2 runs (10 atoms, bands at 1 k-point): 4 s (3×3×3 k-mesh) and 4 s (4×4×4 k-mesh) on 4 vCPUs (AMD EPYC).", "HSE06 single point (10 atoms, 3×3×3 k-mesh): 7 s on 16 vCPUs (AMD EPYC).", "HSE06 single point (30 atoms, 4 k-points, cell with vacuum): 27 s on 16 vCPUs (Intel Xeon).", "Together these used 9.0 vCPU-hours.", "These runs were for 4 cuts of its faces together."]}}